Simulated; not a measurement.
{"formula": "BaPtAl4", "space_group": "Pmma", "property": "electric field gradients and quadrupole couplings", "method": {"name": "r²SCAN", "program": "dft", "known_error": "These runs use's own PAW data, which differ from the ground state's."}, "notes": ["The gradients are for atoms at rest. Vzz is the tensor's principal value of largest size. A coupling is the size of eQVzz/h, for the isotope's tabulated quadrupole moment Q (Stone, IAEA, INDC(NDS)-0833, 2021). A site's number counts its element's sites in the structure's order.", "Spin–orbit coupling is left out, which can move the gradients at and beside Pt. In our tests it moved some heavy elements' by next to nothing, and Bi's in Bi₂Se₃ by over half.", "We haven't compared a gradient at Pt with measurement, so the known error doesn't cover it."], "caution": "Some of these results are doubtful; see the notes after them.", "structure": {"cell": {"a": 7.901, "b": 4.166, "c": 7.984}, "sites": [["Ba", "2e", 0.25, 0, 0.4088], ["Pt", "2e", 0.25, 0, 0.8328], ["Al", "2a", 0, 0, 0], ["Al", "2f", 0.25, 0.5, 0.0584], ["Al", "4j", 0.0666, 0.5, 0.7517]], "relaxed_in": "r²SCAN", "starting_structure": "a calculated one from the Alexandria database"}, "values": {"sites": {"Ba": {"Vzz_1e21_V_per_m2": -6.47, "asymmetry": 0.87, "isotope": "137Ba", "quadrupole_coupling_size_MHz": 36.9, "highest_NQR_line_MHz": 20.7}, "Pt": {"Vzz_1e21_V_per_m2": -13.0, "asymmetry": 0.76, "Vzz_axis": "along b"}, "Al1": {"Vzz_1e21_V_per_m2": -5.59, "asymmetry": 0.32, "isotope": "27Al", "quadrupole_coupling_size_MHz": 19.8, "highest_NQR_line_MHz": 5.83}, "Al2": {"Vzz_1e21_V_per_m2": 0.76, "asymmetry": 0.11, "isotope": "27Al", "quadrupole_coupling_size_MHz": 2.69, "highest_NQR_line_MHz": 0.804}, "Al3": {"Vzz_1e21_V_per_m2": 1.98, "asymmetry": 0.57, "isotope": "27Al", "quadrupole_coupling_size_MHz": 7.0, "highest_NQR_line_MHz": 1.99}}}, "ground_state": {"method": "r²SCAN", "program": "dft", "energy_above_hull_meV_per_atom": 54, "magnetic_order": "none"}, "notes_on_the_results": {"notes": ["By Löwdin's projections in the DFT code, Pt's d orbitals hold 9.00 electrons, and dxy + dx²−y² − (dxz + dyz)/2 − dz² is +0.04, with z along the axis of Vzz. These counts move charge from anions to cations, so they compare only between sites with like neighbours, and to about 0.03 electron. A positive imbalance makes Vzz more positive, but uneven p orbitals, which aren't counted, often outweigh it.", "The gradient at Pt is what is left of large parts that cancel.", "At Ba, Al1, Al2 and Al3, a coarser mesh of k-points may change the gradient by up to a quarter, or by 0.04 × 10²¹ V/m² where it is small.", "Where the asymmetry is near 1, Vzz's sign and axis say little."]}, "run_times": {"this_property": ["r²SCAN single point with electric field gradients (12 atoms, 720 k-points): 28 s on 4 vCPUs (Intel Xeon).", "r²SCAN single point with electric field gradients on a coarser k-mesh as a check (12 atoms, 350 k-points): 26 s on 4 vCPUs (Intel Xeon).", "r²SCAN single point (12 atoms, 350 k-points): 10 s on 16 vCPUs (AMD EPYC).", "Together these used 6.3 vCPU-minutes."]}}